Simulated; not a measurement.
{"formula": "Cu3Al", "space_group": "Fm-3m", "property": "vacancy", "of": {"defect": "Cu vacancy", "site": ["Cu", "8c", 0.25, 0.25, 0.25], "charge": 0}, "method": {"name": "r²SCAN supercell, relaxed in a fixed cell", "program": "dft", "known_error": "In 25 pure metals the vacancy's energy was 0.3 eV from the measured one on average and up to 1.1 eV off; no alloy or metallic compound was checked, and of magnetic compounds only two oxides, whose O vacancies were 0.3 and 0.9 eV too high."}, "notes": ["It is in a supercell of 64 atoms that repeats every 10.0 Å.", "In the compound the chemical potential of Cu is at most its element's, and wherever it is lower, the vacancy costs less by as much.", "An element's sites are numbered in the order in which the structure lists them.", "The remaining notes are on the crystal's structure and ground state.", "A real form can lie above another if it is made at high pressure or temperature. DFT can also misrank two forms, as r²SCAN puts rutile above anatase, and hcp Co above bcc."], "values": {"formation_energy_with_its_atom_put_in_its_element_eV": 0.43, "the_same_with_no_atom_moved_eV": 0.94, "element_as": "fcc Cu (space group Fm-3m)", "change_of_net_moment_muB": 0.0}, "structure": {"cell": {"a": 5.782}, "sites": [["Cu", "4a", 0, 0, 0], ["Cu", "8c", 0.25, 0.25, 0.25], ["Al", "4b", 0.5, 0.5, 0.5]], "relaxed_in": "r²SCAN", "starting_structure": "a calculated one from the Materials Project"}, "ground_state": {"method": "r²SCAN", "program": "dft", "energy_above_hull_meV_per_atom": 17, "magnetic_order": "none"}, "notes_on_the_results": {"notes": ["Of the sites that DFT relaxed, the cheapest is Cu2.", "Relaxing moves the nearest atoms: 10 Cu by 0.09 Å outwards on average; 4 Al by 0.52 Å inwards on average. The distances that shorten by 0.4 Å or more, to under 3.6 Å, are 6 Al–Al from 4.09 to 3.23 Å.", "A learned potential (PET-OMat) gave DFT its first guesses, and found no other low minimum by pushing the atoms around this vacancy. From the undistorted crystal, DFT reached the same energy. Also relaxed: Cu1, 0.47 eV higher (its largest move is Cu's 0.15 Å). That comparison is only on the relaxation's coarser k-points.", "The remaining notes are on the crystal's structure and ground state.", "The crystal lies 17 meV per atom above another structure of this formula, one from the Materials Project in space group Pmmn."]}, "run_times": {"this_property": ["The learned potential PET-OMat, relaxations of a supercell with a vacancy (63 atoms, 2 defect positions): 52 s on 16 vCPUs (AMD EPYC).", "r²SCAN relaxation in a fixed cell, 3 runs (3×3×3 k-mesh): from 18 s (63 atoms, 4 steps) to 46 s (63 atoms, 7 steps) on 16 vCPUs (AMD EPYC), summing to 1.8 min.", "r²SCAN relaxation in a fixed cell (63 atoms, 3×3×3 k-mesh, 7 steps): 2.5 min on 4 vCPUs (Intel Xeon 6975P-C).", "r²SCAN single point, 5 runs (63 atoms): from 25 s (3×3×3 k-mesh, spin-polarised) to 78 s (6×6×6 k-mesh) on 16 vCPUs (AMD EPYC), summing to 4.1 min.", "r²SCAN single point, 6 runs: from 9 s (4 atoms, 3,456 k-points) to 2.7 min (63 atoms, 3×3×3 k-mesh, spin-polarised) on 4 vCPUs, summing to 6.2 min.", "Together these used 2.4 vCPU-hours.", "Its runs, timed or not, include those on the perfect crystal, but not any shared ones behind its element's energy."]}}